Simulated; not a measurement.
{"formula": "MnPd14Zn", "space_group": "Amm2", "property": "plasma frequency and Fermi velocity", "method": {"name": "r²SCAN", "program": "The DFT code and BoltzTraP2 26.3.1", "known_error": "In our tests on 28 metals, its plasma frequencies missed the measured ones by 13% in the median and were mostly too high, most of all in the magnets Fe and FeSn, at 1.7 and 2.6 times the measured."}, "notes": ["BoltzTraP2 interpolated the bands from 14677 irreducible k-points. The sums over the Fermi surface are at 300 K, without spin–orbit coupling. The plasma frequency is Drude's, unscreened. All electrons are taken to have one mean free path λ, which isn't calculated. Correlations that make electrons heavier are left out.", "These are the figures of the magnetic order that is given, and can change much with that order.", "The remaining notes are on the crystal's structure and ground state.", "r²SCAN can give a metal moments that are too large, or that the real one lacks, and can choose the wrong order."], "structure": {"cell": {"a": 9.013, "b": 5.563, "c": 9.478}, "sites": [["Mn", "2a", 0, 0, 0], ["Pd", "2b", 0.5, 0, 0.1604], ["Pd", "2b", 0.5, 0, 0.6602], ["Pd", "4c", 0.2476, 0, 0.3302], ["Pd", "4c", 0.2488, 0, 0.8303], ["Pd", "4d", 0, 0.25, 0.2527], ["Pd", "4e", 0.5, 0.2499, 0.4112], ["Pd", "8f", 0.242, 0.249, 0.5781], ["Zn", "2a", 0, 0, 0.501]], "relaxed_in": "r²SCAN", "starting_structure": "a calculated one from the Alexandria database"}, "values": {"plasma_frequency_eV": 4.37, "rms_fermi_velocity_1e5_m_per_s": 3.2, "resistivity_times_mean_free_path_1e-16_ohm_m2": 10.5, "lowest_plasma_frequency_eV": 3.29, "highest_plasma_frequency_eV": 5.04, "resistivity_times_mean_free_path_along_best_axis_1e-16_ohm_m2": 7.9, "resistivity_times_mean_free_path_along_worst_axis_1e-16_ohm_m2": 16.7, "spin_polarisation_of_current_percent": 19}, "ground_state": {"method": "r²SCAN", "program": "dft", "energy_above_hull_meV_per_atom": 34, "magnetic_order": "ferromagnetic"}, "notes_on_the_results": {"notes": ["The plasma frequency is 5.04 eV along b, 4.58 along c and 3.29 along a, with a root mean square of 4.37.", "The resistivity times λ is 7.90 × 10⁻¹⁶ Ω m² along b, 10.1 along c and 16.7 along a, with a harmonic mean of 10.5.", "The mean plasma frequency is 3.37 eV for the majority spin and 2.78 eV for the minority spin, which add in squares. In these sums the two spins have 0.16 and 0.90 states per eV and atom, with root-mean-square velocities of 6.36 and 2.21 × 10⁵ m/s. With one relaxation time, the current's spin polarisation is 19%, in favour of the majority spin."]}, "run_times": {"this_property": ["r²SCAN single point with band energies, 115 runs (16 atoms, 960 k-points, spin-polarised): from 96 s (bands at 160 k-points) to 8.2 min (bands at 256 k-points) on 16 vCPUs, summing to 9.1 h.", "BoltzTraP2, band interpolation and Boltzmann transport, 5 runs (16 atoms): from 14 s (42 bands, 72 irreducible k-points) to 90 s (42 bands, 2,712 irreducible k-points) on 4 vCPUs (AMD EPYC), summing to 2.7 min.", "BoltzTraP2, band interpolation and Boltzmann transport, 2 runs (16 atoms, 42 bands): 2.9 min (7,168 irreducible k-points) and 16 min (14,677 irreducible k-points) on 32 vCPUs.", "Together these used 157 vCPU-hours."]}}